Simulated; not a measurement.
{"formula": "ZnIn2Se4", "space_group": "I-42m", "property": "infrared spectrum", "method": {"name": "r²SCAN+rVV10, from the harmonic vibrations at Γ and the Born charges, with the response to a field in r²SCAN", "program": "dft", "known_error": "In our tests of r²SCAN on 200 measured infrared and Raman lines of 41 crystals, half of the frequencies were within 1.6% and nine in ten within 7%, soft ones worst, but no intensity was compared with a measurement."}, "notes": ["By symmetry, the optical modes are 2A1 + 2B1, seen in Raman spectra alone; 3B2 + 5E, seen in both Raman and infrared spectra; and A2, seen in neither.", "Only a few kinds of bond are examined in naming a mode's motion, so it may also stretch others.", "The lines are at their harmonic, transverse frequencies. Stability away from Γ wasn't calculated. Intensities are areas, averaged over directions and for a mole of the formula as it's written. A relative one has the largest as 100, and is null where symmetry forbids the line. Brackets give the direction of the field that is absorbed. Only the main shares of the kinetic energy are given.", "The remaining notes are on the crystal's structure and ground state.", "The gap in r²SCAN+rVV10 is typically 20 to 30% too narrow, by our tests."], "structure": {"cell": {"a": 5.763, "c": 11.343}, "sites": [["Zn", "2a", 0, 0, 0], ["In", "4d", 0, 0.5, 0.25], ["Se", "8i", 0.238, 0.238, 0.3918]], "relaxed_in": "r²SCAN+rVV10", "starting_structure": "a calculated one from the Alexandria database"}, "values": {"infrared_active_lines": 8, "strongest_line_cm-1": 199, "its_intensity_km_per_mol": 690, "total_intensity_km_per_mol": 1222, "highest_polar_longitudinal_frequency_cm-1": 241, "lines": [{"frequency_cm-1": 65, "symmetry": "E (⊥ c)", "relative_intensity": 4, "raman_active": true, "kinetic_energy": "Se 52%, In 29%, Zn 19%"}, {"frequency_cm-1": 68, "symmetry": "B1", "relative_intensity": null, "raman_active": true, "kinetic_energy": "In 71%, Se 29%"}, {"frequency_cm-1": 88, "symmetry": "E (⊥ c)", "relative_intensity": 0, "raman_active": true, "kinetic_energy": "In 52%, Se 40%"}, {"frequency_cm-1": 100, "symmetry": "B2 (∥ c)", "relative_intensity": 5, "raman_active": true, "kinetic_energy": "Se 51%, Zn 48%"}, {"frequency_cm-1": 133, "symmetry": "A1", "relative_intensity": null, "raman_active": true, "kinetic_energy": "Se 100%"}, {"frequency_cm-1": 178, "symmetry": "B2 (∥ c)", "relative_intensity": 17, "raman_active": true, "kinetic_energy": "Se 60%, Zn 40%", "motion": "stretches Zn–Se"}, {"frequency_cm-1": 187, "symmetry": "A2", "relative_intensity": null, "raman_active": false, "kinetic_energy": "Se 100%", "motion": "stretches In–Se"}, {"frequency_cm-1": 190, "symmetry": "A1", "relative_intensity": null, "raman_active": true, "kinetic_energy": "Se 100%"}, {"frequency_cm-1": 193, "symmetry": "E (⊥ c)", "relative_intensity": 17, "raman_active": true, "kinetic_energy": "In 38%, Se 35%, Zn 27%", "motion": "stretches In–Se"}, {"frequency_cm-1": 199, "symmetry": "E (⊥ c)", "relative_intensity": 100, "raman_active": true, "kinetic_energy": "Se 61%, In 35%", "motion": "stretches In–Se"}, {"frequency_cm-1": 210, "symmetry": "E (⊥ c)", "relative_intensity": 1, "raman_active": true, "kinetic_energy": "Se 61%, Zn 30%", "motion": "stretches Zn–Se"}, {"frequency_cm-1": 216, "symmetry": "B2 (∥ c)", "relative_intensity": 33, "raman_active": true, "kinetic_energy": "In 61%, Se 37%", "motion": "stretches In–Se"}, {"frequency_cm-1": 228, "symmetry": "B1", "relative_intensity": null, "raman_active": true, "kinetic_energy": "Se 71%, In 29%", "motion": "stretches In–Se"}]}, "ground_state": {"method": "r²SCAN+rVV10", "program": "dft", "energy_above_hull_meV_per_atom": 0, "magnetic_order": "none"}, "notes_on_the_results": {"notes": ["The Born charges, as means over directions and each element's atoms, are 2.04 for Zn, 2.84 for In and −1.93 for Se. A line's dipole needn't follow from the mean Born charges, since their principal values run from −2.56 to −1.03 for Se."]}, "run_times": {"this_property": ["r²SCAN+rVV10 finite-difference Γ-point phonons with their ground state (7 atoms, 147 k-points): 71 s on 16 vCPUs (Intel Xeon).", "r²SCAN DFPT permittivity and Born charges with their ground state (7 atoms, 147 k-points, further k-points of its own for the field's response): 48 s on 16 vCPUs (Intel Xeon).", "Together these used 32 vCPU-minutes."]}}